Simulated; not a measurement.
{"formula": "Sr2OBr2", "space_group": "Ibam", "property": "orbital make-up of the electronic states", "method": {"name": "r²SCAN+rVV10, with Löwdin's projections of the states", "program": "our DFT code", "known_error": "In our tests on 61 crystals, our DFT code and VASP agreed within 0.05 eV on a centre and 1 point on a share nine times in ten, but another choice of orbitals often changes a share by 10 to 60% of itself, and typically moves a centre by 0.1 eV, or by 0.3 for an early metal's d and 0.7 for a metal's p."}, "notes": ["Our DFT code projects the states on free atoms' orbitals, made orthogonal by Löwdin's method, and our own script averages over energy, so counts and shares are approximate.", "A shell's centre is the mean energy of the middle 80% of its filled states, over all its element's atoms, and its marks are the means around their 10% and 90% points. Its count includes its share of the bonds, so a formally empty shell has one too.", "What a shell has below the lowest energy that is counted, as in the 2s bands of N, O and F, is left out, so its count can be short.", "Energies are from the valence-band top, and states are counted down to −12 eV. A shell may have gaps between its marks, so its centre is a mean and needn't be a level. Weight in a distant band can pull a mark far out, and the centre too.", "The shares of the highest filled and the lowest empty state are means over any states that are degenerate with them. Those within 0.3 eV can differ, since a flatter band nearby can outweigh that state.", "The empty d shell of Sr is projected on for the shares, and not for the counts.", "The d shell of Sr is wide enough to take in part of the neighbours' states, so its weight in the filled states can be too high.", "These states are calculated without spin–orbit coupling, which would split Br 4p.", "The remaining notes are on the crystal's structure and ground state.", "The gap in r²SCAN+rVV10 is typically 20 to 30% too narrow, by our tests."], "caution": "Some of these results are doubtful; see the notes after them.", "values": {"filled_shells": {"O 2p": {"electrons_per_atom": 5.4, "centre_eV": -0.39, "lower_mark_eV": -1.2, "upper_mark_eV": -0.2}, "Br 4p": {"electrons_per_atom": 5.7, "centre_eV": -2.13, "lower_mark_eV": -2.9, "upper_mark_eV": -1.2}}, "shares_within_0.3_eV_of_the_valence_band_top_percent": {"O 2p": 73, "Br 4p": 17, "Sr 4d": 7, "the rest": 3}, "shares_within_0.3_eV_of_the_conduction_band_bottom_percent": {"Sr 4d": 53, "Br 4p": 1, "the rest": 45}, "shares_of_the_highest_filled_state_percent": {"O 2p": 81, "Br 4p": 11, "Sr 4d": 6, "the rest": 2}, "shares_of_the_lowest_empty_state_percent": {"Sr 4d": 10, "the rest": 90}}, "structure": {"cell": {"a": 7.07, "b": 12.084, "c": 6.296}, "sites": [["Sr", "8j", 0.187, 0.0946, 0], ["O", "4a", 0, 0, 0.25], ["Br", "8j", 0.1401, 0.3511, 0]], "relaxed_in": "r²SCAN+rVV10", "starting_structure": "a calculated one, made by putting other elements into a structure from the Materials Project or the Crystallography Open Database and relaxing it with the learned potential PET-OMat"}, "ground_state": {"method": "r²SCAN+rVV10", "program": "our DFT code", "energy_above_hull_meV_per_atom": 17, "magnetic_order": "none"}, "notes_on_the_results": {"notes": ["The rest of the states lies in shells that aren't named, such as most elements' outer s, or in no orbital, as between the atoms. At the conduction-band bottom it is so large that the named shells are a poor description. Most metals' empty p shells aren't projected on, so their neighbours' counts and shares take in part of that weight."]}, "run_times": {"this_property": ["Our DFT code, r²SCAN+rVV10 single point with density of states, 2 runs (10 atoms, 5×5×5 k-mesh, 10×10×10 k-mesh for the density of states): 23 to 28 s each on 16 vCPUs (Intel Xeon).", "Of these, the runs added for the analysis of the shells (methods run: r²SCAN+rVV10) used 7.5 vCPU-minutes.", "Of these, the runs added for the analysis of the band edges (methods run: r²SCAN+rVV10) used 6.1 vCPU-minutes.", "A calculation may also rest on runs that weren't added for it."]}}